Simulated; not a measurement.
{"formula": "B8O", "space_group": "Cm", "property": "Seebeck coefficient against doping and temperature", "of": {"carriers": "holes"}, "method": {"name": "Boltzmann equation at a constant relaxation time, on HSE06's bands with spin–orbit coupling, as our own script fitted them to its levels and r²SCAN's", "program": "The DFT code and BoltzTraP2 26.3.1", "known_error": "In our only tests with gaps over 1 eV in r²SCAN, on three oxides and TiCoSb, whose gaps reach 2.2 eV, it fell short of all 14 measured coefficients, typically by a third."}, "notes": ["BoltzTraP2 interpolated the bands from 411 k-points that symmetry leaves distinct, and misses further points near the edges by about 1 meV.", "Each mass is that of one parabolic band with as many holes and the same conductivity or Seebeck coefficient.", "The values without an axis are for grains of all orientations side by side. In so low a symmetry the axes are the conductivity's principal ones, which are found anew at each doping and temperature.", "While one sign of carrier conducts, the coefficient depends on how the relaxation time changes with energy, and not on its length. The second set of values has scattering in proportion to the density of states, which in doped crystals missed measurements by more, nearly always falling short, and sometimes had the wrong sign.", "Doping only moves the Fermi level in the static crystal's bands, which is crude at 10²¹ per cm³. Phonon drag and polarons are left out, and whether the crystal can be so doped or so heated isn't calculated.", "The remaining notes are on the crystal's structure and ground state.", "The gap in r²SCAN is typically 20 to 30% too narrow, by our tests."], "values": {"net_doping_per_cm3": [1e+18, 1e+19, 1e+20, 1e+21], "seebeck_coefficient_microvolt_per_K": {"300 K": [420, 230, 78, 71], "600 K": [521, 325, 155, 118], "900 K": [614, 418, 243, 154]}, "seebeck_coefficient_with_scattering_by_density_of_states_microvolt_per_K": {"300 K": [364, 180, 48, -25], "600 K": [458, 263, 88, -23], "900 K": [514, 317, 131, 1]}, "seebeck_coefficient_by_axis_microvolt_per_K": {"best conducting": {"300 K": [416, 226, 79, 78], "600 K": [522, 327, 161, 128], "900 K": [623, 427, 255, 164]}, "second": {"300 K": [427, 236, 80, 55], "600 K": [522, 326, 148, 95], "900 K": [598, 402, 222, 129]}, "third": {"300 K": [420, 228, 72, 69], "600 K": [516, 321, 151, 116], "900 K": [611, 415, 242, 151]}}, "conductivity_over_relaxation_time_1e18_per_ohm_m_s": {"300 K": [0.051, 0.51, 4.9, 35], "600 K": [0.048, 0.48, 4.5, 34], "900 K": [0.043, 0.43, 4.1, 32]}, "conductivity_over_relaxation_time_by_axis_1e18_per_ohm_m_s": {"best conducting": {"300 K": [0.079, 0.77, 7.2, 61], "600 K": [0.073, 0.72, 6.9, 59], "900 K": [0.067, 0.66, 6.4, 56]}, "second": {"300 K": [0.043, 0.43, 4.4, 25], "600 K": [0.042, 0.42, 4.0, 24], "900 K": [0.036, 0.36, 3.4, 22]}, "third": {"300 K": [0.032, 0.32, 2.9, 20], "600 K": [0.03, 0.29, 2.7, 20], "900 K": [0.026, 0.26, 2.4, 19]}}, "fermi_level_below_the_valence_band_top_eV": {"300 K": [-0.06, 0.01, 0.13, 0.39], "600 K": [-0.18, -0.06, 0.1, 0.36], "900 K": [-0.33, -0.15, 0.05, 0.32]}, "conductivity_mass_in_electron_masses": {"300 K": [0.55, 0.56, 0.58, 0.8], "600 K": [0.59, 0.59, 0.62, 0.83], "900 K": [0.65, 0.66, 0.69, 0.88]}, "seebeck_mass_in_electron_masses": {"300 K": [0.56, 0.57, 0.58, 2.4], "600 K": [0.62, 0.62, 0.69, 2.2], "900 K": [0.85, 0.86, 0.99, 2.1]}, "highest_power_factor_over_relaxation_time_1e10_W_per_m_K2_s": {"300 K": 18, "600 K": 47, "900 K": 76}, "doping_at_that_power_factor_per_cm3": {"300 K": 1e+21, "600 K": 1e+21, "900 K": 1e+21}, "seebeck_coefficient_at_that_power_factor_microvolt_per_K": {"300 K": 71, "600 K": 118, "900 K": 154}, "with_a_coefficient_of_at_least_100_microvolt_per_K": {"highest_power_factor_over_relaxation_time_1e10_W_per_m_K2_s": {"300 K": 3.4}, "doping_at_that_power_factor_per_cm3": {"300 K": 4e+19}, "seebeck_coefficient_at_that_power_factor_microvolt_per_K": {"300 K": 129}}, "gap_of_these_bands_eV": 3.14}, "structure": {"cell": {"a": 8.77, "b": 5.301, "c": 9.117, "beta": 110.2}, "sites": [["B", "2a", 0, 0, 0], ["B", "2a", 0.0739, 0, 0.655], ["B", "2a", 0.2031, 0, 0.9864], ["B", "2a", 0.3724, 0, 0.1438], ["B", "2a", 0.4973, 0, 0.4758], ["B", "2a", 0.5792, 0, 0.1527], ["B", "2a", 0.7053, 0, 0.4829], ["B", "2a", 0.8664, 0, 0.6534], ["B", "4b", 0.0023, 0.2204, 0.2065], ["B", "4b", 0.0751, 0.2609, 0.9216], ["B", "4b", 0.0768, 0.2349, 0.4134], ["B", "4b", 0.2022, 0.1659, 0.8186], ["B", "4b", 0.2068, 0.3305, 0.3138], ["B", "4b", 0.3672, 0.3344, 0.8245], ["B", "4b", 0.3714, 0.1698, 0.3094], ["B", "4b", 0.4949, 0.2373, 0.7179], ["O", "2a", 0.1029, 0, 0.5047], ["O", "2a", 0.4654, 0, 0.6264], ["O", "2a", 0.6107, 0, 0.0067]], "relaxed_in": "r²SCAN", "starting_structure": "a calculated one from the Materials Project"}, "ground_state": {"method": "r²SCAN", "program": "dft", "energy_above_hull_meV_per_atom": 20, "magnetic_order": "none"}, "notes_on_the_results": {"notes": ["The bands are r²SCAN's, corrected by a fit to HSE06's own levels at 47 k-points. Near the edges the fit misses a point that is left out of it by about 8 meV, on average.", "The bands have a gap of 3.14 eV, against a gap of 2.45 eV in r²SCAN with spin–orbit coupling.", "Within 0.3 eV of their top, the valence bands have maxima at the zone-boundary point k = (1, 0, 0) (one valley). Here k is in the reciprocal axes of the conventional cell. Valleys with a barrier of under 15 meV between them count as one.", "The highest power factor is sought among the dopings of 10¹⁷ to 10²¹ per cm³ that give the coefficient the carriers' own sign, and leave the Fermi level within 0.5 eV of the gap. At 300, 600 and 900 K it is still rising at one of those limits. At 300 K its coefficient is under 100 μV/K in size, so the carriers' own conduction of heat would leave a poor thermoelectric."]}, "run_times": {"this_property": ["r²SCAN+SOC single point with band energies, 7 runs (27 atoms, 63 k-points): from 13 s (bands at 11 k-points) to 83 s (bands at 148 k-points) on 16 vCPUs, summing to 5.3 min.", "Gaussian-process model of a hybrid's correction to the bands, 3 runs: 1 to 2 s each on 4 vCPUs (AMD EPYC), summing to 5 s.", "HSE06+SOC single point with band energies, 2 runs (27 atoms, 24 k-points, light settings): 1.9 min (bands at 20 k-points) and 4.3 min (bands at 16 k-points) on 16 vCPUs.", "BoltzTraP2, band interpolation and Boltzmann transport (27 atoms, 16 bands, 411 irreducible k-points): 10 s on 4 vCPUs (AMD EPYC).", "BoltzTraP2, band interpolation and search for valleys (27 atoms, 16 bands, 411 irreducible k-points): 4 s on 4 vCPUs (AMD EPYC).", "Together these used 3.1 vCPU-hours."]}}